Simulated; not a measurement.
{"formula": "Na14Cd2O9", "space_group": "P-3", "property": "point defect", "of": {"defect": "interstitial Cd"}, "method": {"name": "r²SCAN supercell at one k-point, searched from several starting structures in PBEsol, relaxed in VASP, given its energies by single points in our DFT code, corrected for its size, and set against HSE06's band edges", "program": "VASP 6.6.1 for the supercells' structures, with our DFT code for their energies, our DFT code for the band edges and the permittivity, and pydefect 0.10.1 for the correction", "known_error": "This sort of defect wasn't checked systematically, but donors' levels deeper than 0.1 eV were 0.4 eV from measured ones on average, and anion vacancies' 0.6 eV; formation energies were 0.5 eV off for Schottky and Frenkel pairs, nearly all in halides, and a like calculation of neutral oxygen vacancies was 0.8 eV off. All those tests but the oxygen vacancies' had VASP's energies for the supercells, and not our DFT code's. The cells weren't relaxed again in our DFT code, which would usually change the energies only slightly."}, "notes": ["Charges from +2 to 0 were calculated, in a supercell of 75 atoms whose images lie 11.5 Å apart. There, at one mean-value k-point, away from Γ, VASP relaxed 13 defect structures with PBEsol, and then, with r²SCAN, the best at each charge that the defect held. A relaxation stops, often at its first step in the second functional, once it is predicted to gain under 4 meV more in the first or 8 meV in the second, and that gain is counted. One that runs out of steps may have up to 50 meV left. The size correction (after Kumagai and Oba) uses a static permittivity of 6.6 to 7.7 by axis.", "The remaining notes are on the crystal's structure and ground state.", "The gap of an oxide of Zn, Cd, In or tetravalent Sn in r²SCAN is often half the real one."], "caution": "Some of these results are doubtful; see the notes after them.", "values": {"host_band_gap_eV": 2.89, "stable_charges": [2, 1, 0], "further_charges_may_be_stable": true, "transition_levels": [{"charges": "+2/+1", "above_valence_band_eV": 2.5, "below_conduction_band_eV": 0.39}, {"charges": "+1/0", "above_valence_band_eV": null, "below_conduction_band_eV": null}], "formation_energy_with_fermi_level_at_valence_band_top_eV": {"+2": -2.91, "+1": -0.41, "0": null}, "formation_energy_with_fermi_level_in_mid_gap_eV": -0.02, "growth_for_these_energies": {"favours_the_defect": "most", "chemical_potentials_from_elements_at_0_K_eV": {"Cd": 0.0}, "in_equilibrium_with": ["elemental Cd"]}, "opposite_growth": {"chemical_potentials_from_elements_at_0_K_eV": {"Cd": -1.76}, "in_equilibrium_with": ["O₂ gas at 1000 K and 1 bar", "solid Na₂O from the Materials Project", "solid Na₆CdO₄ from Alexandria"], "adds_to_formation_energy_eV": 1.76}, "unpaired_electrons": {"+2": 0, "+1": 1}}, "structure": {"cell": {"a": 6.728, "c": 9.374}, "sites": [["Na", "2c", 0, 0, 0.2539], ["Na", "6g", 0.0411, 0.3583, 0.0922], ["Na", "6g", 0.0609, 0.6867, 0.4094], ["Cd", "2d", "1/3", "2/3", 0.7403], ["O", "1a", 0, 0, 0], ["O", "2d", "1/3", "2/3", 0.9753], ["O", "6g", 0.0388, 0.6947, 0.6598]], "relaxed_in": "r²SCAN", "starting_structure": "a calculated one from the Materials Project"}, "ground_state": {"method": "r²SCAN", "program": "our DFT code", "energy_above_hull_meV_per_atom": 2, "magnetic_order": "none"}, "notes_on_the_results": {"notes": ["Aligned by the mean electrostatic potential, HSE06's valence-band top lies 0.69 eV below r²SCAN's, and its conduction-band bottom 0.19 eV above r²SCAN's, whose gap is 2.00 eV with the supercell's settings. Unless it is said below, a deep level stays put while those edges move, so its depth changes by that edge's shift.", "The formation energies and levels are from single points in our DFT code with r²SCAN, at the same k-point, on the structures that VASP relaxed: the perfect cell's and the defect's at charges of +2, +1 and 0. The elements' energies are our DFT code's too, as the chemical potentials are. The structures, the spins, the orbitals that decide which states count, the band masses and the relaxation that follows a capture are VASP's. So are r²SCAN's own gap and band edges above.", "The level (+1/0) isn't given: a further electron may well be held like the one before it, but this method can't show how deeply. It isn't known whether the defect can turn negative. At a charge of +1 the electron has a wide orbital made of the band's own states, so that electron's energy is counted from the conduction-band bottom, and moves with it from r²SCAN to HSE06.", "At a charge of +2, it has 4 O at 2.19 to 2.31 Å, and one Na atom has moved 2.6 Å away from it. At a charge of +1, with one unpaired electron and 33% of the atoms' spin on one Cd and six O, it has 4 O at 2.21 to 2.34 Å, and one Na atom has moved 2.6 Å away from it.", "These energies put the crystal 2 meV per atom above its competing phases of other formulas, which is within the functional's error, so it is taken as level with them, which narrows the chemical potentials' range or fixes them.", "The following capture's numbers are only for information, and aren't settled, since a carrier has a wide orbital, which so small a cell confines. At a charge of +1 the defect can capture a hole from the valence-band top, which frees 2.50 eV. The atoms then move, and give 0.27 eV to phonons, so the emission peaks at 2.23 eV. Of that relaxation, 0.24 eV is the correction for the cell's size, mostly for the ions' polarisation beyond it. The motion and its forces are only those within the cell. They relax too little within the cell for the phonons' energy to be told from noise, but by a classical estimate the band is 0.28 eV wide at half its height at 300 K. As it came, that energy is 47 meV, for a Huang–Rhys factor of 5.7, which is only for information. The two states' parabolas cross 4.6 eV up, which is the classical barrier to capture without light. Any error in HSE06's gap passes into these energies.", "At charges of +2 and 0, four of the structures began with this Cd exchanged with a nearby Na. Low-lying results were relaxed at neighbouring charges too. The promising ones were relaxed with r²SCAN too, and were to count only where they lay over 0.05 eV below the best other structure. In VASP's runs with r²SCAN, those led to a lower structure than the rest of the search did, by 0.27 eV at +2 and 0.20 eV at +1. At +2 and +1 this Cd has taken the place of one Na, and lies 0.21 Å from that site. So the defect is there really Cd on Na's site, with an interstitial Na 2.81 Å away. At +2 that Na has 4 O at 2.25 to 2.45 Å and 5 Na at 2.65 to 2.73 Å. No barrier between the forms was calculated, so a higher one may persist, with other levels. With a shallow or a trapped carrier, the defect keeps the form that it has at the charge which binds that carrier. The distortions that might trap a carrier at +2 were sought only on the Cd and the atoms nearest it, which needn't include the displaced Na. Once this Cd has the site of one Na, and that atom lies about 3.2 Å away or more, the two are taken as separate defects, and aren't counted here. In PBEsol such a pair lies below the structure that is counted, by about 0.1 eV at +2, with the Na 3.9 Å away. So there, and perhaps at other charges, the defect is only metastable. Once it has parted, its energies, levels and stable charges would be those two defects', and not these.", "Where this defect's charge is +2, an atom has left its site, or a carrier lies some way off, so the defect has no clear centre. The size correction's point charge is then put at whichever of several places, among the defect's parts, makes the correction largest. One point charge describes so extended a defect only roughly, so that energy and its levels are less sure.", "These further numbers aren't settled. By r²SCAN's own states, at +2, +1 and 0, (+1/0) lies 0.05 eV inside the conduction band. A carrier in a wide orbital is counted from its band edge there, and moves with it from r²SCAN to HSE06. The energy of so spread an electron depends on the cell. At its one k-point, the perfect crystal's lowest empty level lies 0.59 eV above the conduction-band bottom.", "These numbers aren't settled, and are only for information. With the Fermi level at the valence-band top, the formation energy came out at 2.38 eV or less at a charge of 0. A bound isn't a run's energy, but that of the next charge with a weakly bound carrier added.", "O₂ is taken as no richer than at 1000 K and 1 bar, and all else is at 0 K. With the Fermi level less than 1.46 eV above the valence-band top its energy is below zero, so it would form until it had pushed the Fermi level back.", "Each charge's spin was chosen at a k-point that splits degenerate levels, and in PBEsol unless another came close there, so a higher one may be the true one. Only its likeliest places were calculated, so a lower one may have been missed. Only the nearest neighbours are listed, so longer bonds may be left out. HSE06 often makes so wide a gap too narrow, by a few tenths of an eV or, in the widest, by over 2 eV, so levels may lie further from one edge or both than is given, and one just inside the true gap may be missed. The edges' error also passes into the formation energies of charged states, and of those with a shallow or localised carrier."]}, "run_times": {"this_property": ["Our DFT code, r²SCAN single point (25 atoms, 24 k-points): 13 s on 4 vCPUs (AMD EPYC).", "Our DFT code, HSE06 single point (25 atoms, 24 k-points): 55 s on 16 vCPUs (AMD EPYC).", "Our DFT code, r²SCAN single point with band energies (25 atoms, 48 k-points, bands at 4 k-points): 16 s on 4 vCPUs (AMD EPYC).", "Our DFT code, r²SCAN DFPT Γ-point phonons, permittivity and Born charges with their ground state (25 atoms, 48 k-points, further k-points of its own for the field's response): 73 s on 16 vCPUs (AMD EPYC).", "pydefect, finite-size charge corrections, 15 runs: 2 to 3 s each on 4 vCPUs (AMD EPYC), summing to 38 s.", "Our DFT code, r²SCAN single point, 4 runs (1 k-point): from 22 s (75 atoms) to 38 s (76 atoms, spin-polarised, charged cell) on 4 vCPUs (Intel Xeon), summing to 1.8 min.", "Its runs, timed or not, include those on the perfect crystal, and any on an element, but not those behind its hull of competing phases."]}}